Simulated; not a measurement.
{"formula": "SrPd4O8", "space_group": "R-3m", "property": "lattice thermal conductivity", "of": {"temperature_K": 600}, "method": {"name": "the phonons' Boltzmann equation with three-phonon, four-phonon and isotope scattering but none by spins, and wave-like tunnelling between branches, on forces from r²SCAN", "program": "The DFT code, phono3py 4.13 and FourPhonon 1.3, with our own scripts for the force constants", "known_error": "In our test of r²SCAN near 300 K on 44 crystals that are bonded in three dimensions, it lay typically 13% above single crystals' measured values and 50% above polycrystals', and one in ten was off by a factor of 2. None of those was a metal or a magnet, or held hydrogen."}, "notes": ["The crystal is taken as perfectly ordered, and any mixing of its elements on one kind of site, as in a solid solution, would usually lower the conductivity, and greatly if their masses differ widely.", "The conductivity is a mean over directions, for the perfect lattice as it is at 0 K, whether or not that survives to this temperature.", "The force constants were fitted to the forces in 42 randomly displaced supercells, without the long-range forces of Born charges, for which the crystal's gap in r²SCAN is too narrow.", "The strongest bonds set the cubic forces' share, which says little of a loosely held atom.", "The carriers' medians are weighted by the heat that each mode carries, and that of the free path needn't be the product of the other two. These medians follow whichever modes still carry the heat, so more scattering can raise them.", "The carriers' speed along a direction is only its part that way, and the figures that name no direction are of the mean.", "Branches are counted from the lowest at each wavevector.", "The phonons' mesh has 729 wavevectors, and a listed mode's share of the heat is that of all its equivalent wavevectors together. The modes nearest Γ also stand for the longer waves that the mesh misses, so their shares, and those of the lowest frequencies, depend on the mesh.", "Tunnelling between branches is in the conductivity, and is left out of the shares of the heat and of the medians.", "An element's sites are numbered in the order in which the structure lists them.", "The heat capacity and the diffusivity too are the vibrations' alone.", "Wavevectors q are in the reciprocal axes of the conventional cell.", "The remaining notes are on the crystal's structure and ground state.", "r²SCAN can choose the wrong magnetic order, or give one to a crystal that really has none."], "caution": "The crystal's structure or ground state is in some doubt; see the notes after the results.", "values": {"conductivity_W_per_m_K": 4.3, "conductivity_by_axis_W_per_m_K": {"a": 5.6, "b": 5.6, "c": 1.8}, "isotopically_pure_conductivity_W_per_m_K": 4.3, "conductivity_in_100_nm_grains_W_per_m_K": 3.7, "conductivity_by_axis_within_one_100_nm_grain_W_per_m_K": {"a": 4.8, "b": 4.8, "c": 1.3}, "frequency_below_which_heat_is_carried_in_100_nm_grains_cm-1": {"50%": 104, "90%": 320}, "percent_of_heat_by_the_lowest_three_branches_in_100_nm_grains": 47, "lattice_thermal_diffusivity_mm2_per_s": 1.7, "isochoric_heat_capacity_MJ_per_m3_K": 2.53, "heat_carriers": {"median_free_path_nm": 9.9, "median_speed_km_per_s": 2.7, "median_lifetime_ps": 3.6, "percent_of_heat_capacity_that_carries_half_the_heat": 3.2}, "heat_carriers_along_the_best_direction": {"median_speed_km_per_s": 2.2, "median_lifetime_ps": 3.2, "percent_of_heat_capacity_that_carries_half_the_heat": 2.4}, "heat_carriers_along_the_worst_direction": {"median_speed_km_per_s": 1.8, "median_lifetime_ps": 9.1, "percent_of_heat_capacity_that_carries_half_the_heat": 0.3}, "frequency_below_which_heat_is_carried_cm-1": {"50%": 87, "90%": 272}, "percent_of_heat_by_frequency_cm-1": {"0 to 50": 30, "50 to 100": 25, "100 to 150": 17, "150 to 200": 8, "200 to 250": 6, "250 to 300": 6, "300 to 350": 1, "350 to 400": 1, "400 to 450": 1, "450 to 500": 2, "over 500": 4}, "percent_of_heat_by_branch": {"1": 16, "2": 17, "3": 21, "4": 4, "5": 6, "6": 2, "7 to 39": 34}, "modes_that_carry_the_most_heat": [{"branch": 3, "at": "q = (1/9, 0, 0)", "equivalent_wavevectors": 6, "frequency_cm-1": 40, "speed_km_per_s": 5.7, "lifetime_ps": 13, "percent_of_heat": 3.6}, {"branch": 3, "at": "q = (1/9, 0, 1/3)", "equivalent_wavevectors": 6, "frequency_cm-1": 44, "speed_km_per_s": 5.2, "lifetime_ps": 16, "percent_of_heat": 3.0}, {"branch": 2, "at": "q = (0, 1/9, 1/3)", "equivalent_wavevectors": 6, "frequency_cm-1": 26, "speed_km_per_s": 3.0, "lifetime_ps": 28, "percent_of_heat": 1.7}, {"branch": 2, "at": "q = (1/9, 0, 0)", "equivalent_wavevectors": 6, "frequency_cm-1": 21, "speed_km_per_s": 3.1, "lifetime_ps": 21, "percent_of_heat": 1.6}, {"branch": 1, "at": "q = (0, 1/9, 1/3)", "equivalent_wavevectors": 6, "frequency_cm-1": 24, "speed_km_per_s": 2.9, "lifetime_ps": 27, "percent_of_heat": 1.5}, {"branch": 3, "at": "q = (0, 1/9, 1/3)", "equivalent_wavevectors": 6, "frequency_cm-1": 45, "speed_km_per_s": 5.2, "lifetime_ps": 7.9, "percent_of_heat": 1.5}, {"branch": 3, "at": "q = (0, 0, 1/3)", "equivalent_wavevectors": 2, "frequency_cm-1": 26, "speed_km_per_s": 4.1, "lifetime_ps": 33, "percent_of_heat": 1.5}, {"branch": 2, "at": "q = (1/9, 0, 1/3)", "equivalent_wavevectors": 6, "frequency_cm-1": 26, "speed_km_per_s": 3.0, "lifetime_ps": 21, "percent_of_heat": 1.3}], "heat_capacity_weighted_anharmonic_linewidth_percent_of_frequency": 2.9, "cubic_forces_at_classical_thermal_displacements_percent_of_harmonic": 23, "four_phonon_percent_of_heat_carrying_phonons_scattering": 9, "tunnelling_percent_of_conductivity": 10}, "structure": {"cell": {"a": 6.192, "c": 17.914}, "sites": [["Sr", "3a", 0, 0, 0], ["Pd", "3b", 0, 0, 0.5], ["Pd", "9d", 0.5, 0, 0.5], ["O", "6c", 0, 0, 0.2213], ["O", "18h", 0.1535, 0.8465, 0.108]], "relaxed_in": "r²SCAN", "starting_structure": "a calculated one from the Alexandria database"}, "ground_state": {"method": "r²SCAN", "program": "dft", "energy_above_hull_meV_per_atom": 70, "magnetic_order": "antiferromagnetic"}, "notes_on_the_results": {"notes": ["The forces are those of the antiferromagnetic state that was calculated, at 0 K. Its spins then have less symmetry than the crystal, so the fit averages the force constants over their domains, and misses the harmonic forces by 4.8%. Heat that the spins carry is left out, and so is their scattering of phonons. That scattering would lower the lattice's part, above all where the spins are disordered. In our test at 300 K, MnF₂, MnO and MnTe, and NiO and Fe₂O₃ with a U, came out at 0.7 to 1.4 times their measured conductivities, but Cr₂O₃ at 3.4 times.", "The conductivity would be 10% higher without four-phonon scattering, and 1% lower in the relaxation-time approximation.", "Our own correction for the longest sound waves, which phono3py's mesh samples poorly, gives 7% of the conductivity.", "The grains' walls are taken to scatter every phonon. The conductivity in grains includes 0.45 W/(m K) of tunnelling, which was calculated again with the walls' scattering added to the modes' widths. The values by axis within one grain include tunnelling.", "Tunnelling isn't calculated again for the mean values without four-phonon scattering and with one isotope of each element, but is held at 0.45 W/(m K).", "By the fitted force constants, the lowest optical mode at Γ is 92 cm⁻¹, moving the atoms mostly perpendicular to c, with 79% of its kinetic energy on Sr and 16% on Pd (16% on Pd2); and the lowest mode of the waves that double the cell, at q = (0, 0, 3/2), is 38 cm⁻¹, moving the atoms mostly perpendicular to c, with 78% of its kinetic energy on Pd (61% on Pd2 and 17% on Pd1) and 22% on O (15% on O2). Under 40 cm⁻¹ the fit can be off by tens of cm⁻¹, and can hide a weak instability. A mode can be low because its atoms are heavy, so these shares needn't show which atom is held most loosely.", "A separate calculation of its harmonic spectrum, by frozen waves, found no imaginary mode at its own wavevectors.", "The remaining notes are on the crystal's structure and ground state.", "Without a U, the gap in r²SCAN of a compound with moments on an open d shell can be several times too narrow."]}, "run_times": {"this_property": ["Drawing of randomly displaced supercells: 1 s on 4 vCPUs (AMD EPYC).", "r²SCAN single point, 50 runs (spin-polarised): from 59 s (78 atoms, 16 k-points) to 34 min (130 atoms, 40 k-points) on 16 vCPUs, summing to 6.1 h.", "phono3py and FourPhonon, phonon Boltzmann transport with three-phonon scattering and randomly sampled four-phonon processes, after a fit of force constants to given forces (13 atoms, 729 three-phonon q-points): 6.2 min on 16 vCPUs (AMD EPYC).", "Together these used 99 vCPU-hours."]}}